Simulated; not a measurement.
{"formula": "ZrPtAl", "space_group": "P-62c", "property": "orbital make-up of the electronic states", "method": {"name": "r²SCAN, with Löwdin's projections of the states", "program": "our DFT code", "known_error": "In our tests on 61 crystals, our DFT code and VASP agreed within 0.05 eV on a centre and 1 point on a share nine times in ten, but another choice of orbitals often changes a share by 10 to 60% of itself, and typically moves a centre by 0.1 eV, or by 0.3 for an early metal's d and 0.7 for a metal's p."}, "notes": ["Our DFT code projects the states on free atoms' orbitals, made orthogonal by Löwdin's method, and our own script averages over energy, so counts and shares are approximate.", "A shell's centre is the mean energy of the middle 80% of its filled states, over all its element's atoms, and its marks are the means around their 10% and 90% points. Its count includes its share of the bonds, so a formally empty shell has one too.", "Energies are from the Fermi level, and states are counted down to −12 eV, or −17 for Zr 4d and Al 3p. A shell may have gaps between its marks, so its centre is a mean and needn't be a level. Weight in a distant band can pull a mark far out, and the centre too.", "Densities of states are of both spins, and are converged to about 5%, except beside narrow peaks and in dips. Those at the Fermi level are averaged over about 0.1 eV, so beside a steep edge they take in its tail.", "The rest of the states lies in shells that aren't named, such as most elements' outer s, or in no orbital, as between the atoms. Most metals' empty p shells aren't projected on, so their neighbours' counts and shares take in part of that weight.", "These states are calculated without spin–orbit coupling, which would split Pt 5d."], "caution": "The crystal's structure or ground state is in some doubt; see the notes after the results.", "values": {"filled_shells": {"Zr 4d": {"electrons_per_atom": 3.0, "centre_eV": -2.63, "lower_mark_eV": -5.7, "upper_mark_eV": -0.4}, "Pt 5d": {"electrons_per_atom": 8.9, "centre_eV": -4.24, "lower_mark_eV": -5.5, "upper_mark_eV": -2.6}, "Al 3p": {"electrons_per_atom": 2.4, "centre_eV": -3.17, "lower_mark_eV": -6.6, "upper_mark_eV": -0.5}}, "states_at_the_fermi_level_per_eV_per_atom": 0.64, "mean_states_per_eV_per_atom_in_ranges_from_the_fermi_level": {"−1.5 to 0 eV": 0.59, "−0.3 to 0 eV": 0.5, "0 to 0.3 eV": 0.28, "0 to 1.5 eV": 0.57}, "shares_at_the_fermi_level_percent": {"Zr 4d": 53, "Al 3p": 21, "Pt 5d": 13, "the rest": 13}, "states_at_the_fermi_level_per_eV_per_atom_of_its_element": {"Zr 4d": 1.01, "Pt 5d": 0.25, "Al 3p": 0.41}}, "structure": {"cell": {"a": 7.119, "c": 7.27}, "sites": [["Zr", "6h", 0.0186, 0.4133, 0.25], ["Pt", "2b", 0, 0, 0.25], ["Pt", "4f", "1/3", "2/3", 0.5265], ["Al", "6g", 0.743, 0, 0]], "relaxed_in": "r²SCAN", "starting_structure": "a calculated one from the Materials Project"}, "ground_state": {"method": "r²SCAN", "program": "our DFT code", "energy_above_hull_meV_per_atom": 0, "magnetic_order": "none"}, "notes_on_the_results": {"notes": ["Within 1.5 eV of the Fermi level the density of states, per eV and atom and averaged over about 0.1 eV, is highest (1.00) at +1.00 eV. Within 1.5 eV of the Fermi level it is lowest (0.092) at +0.40 eV.", "The remaining notes are on the crystal's structure and ground state.", "Spin–orbit coupling takes the ground state's density of states at the Fermi level from 0.64 to 0.47 per eV per atom. So large a change may come from a sharp peak, and is then unreliable."]}, "run_times": {"this_property": ["Our DFT code, r²SCAN single point with density of states (18 atoms, 180 k-points, 1,089-point k-mesh for the density of states): 37 s on 16 vCPUs (AMD EPYC)."]}}